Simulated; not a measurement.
{"formula": "IrSi2", "space_group": "Cmce", "property": "electric field gradients and quadrupole couplings", "method": {"name": "r²SCAN", "program": "dft", "known_error": "These runs use's own PAW data, which differ from the ground state's."}, "notes": ["The gradients are for atoms at rest. Vzz is the tensor's principal value of largest size. A coupling is the size of eQVzz/h, for the isotope's tabulated quadrupole moment Q (Stone, IAEA, INDC(NDS)-0833, 2021). A site's number counts its element's sites in the structure's order.", "Spin–orbit coupling is left out, which can move the gradients at and beside Ir. In our tests it moved some heavy elements' by next to nothing, and Bi's in Bi₂Se₃ by over half."], "caution": "Some of these results are doubtful; see the notes after them.", "values": {"sites": {"Ir": {"Vzz_1e21_V_per_m2": -4.6, "asymmetry": 0.31, "Vzz_axis": "along a (towards a neighbouring Ir)", "isotope": "191Ir", "quadrupole_coupling_size_MHz": 90.8, "highest_NQR_line_MHz": 46.1}, "Si1": {"Vzz_1e21_V_per_m2": -0.86, "asymmetry": 0.01}, "Si2": {"Vzz_1e21_V_per_m2": 3.34, "asymmetry": 0.01}}}, "structure": {"cell": {"a": 11.135, "b": 5.632, "c": 5.621}, "sites": [["Ir", "8d", 0.1216, 0, 0], ["Si", "8e", 0.25, 0.2488, 0.25], ["Si", "8f", 0, 0.1473, 0.3528]], "relaxed_in": "r²SCAN", "starting_structure": "a guess, made by putting other elements into a known structure and scaling its cell"}, "ground_state": {"method": "r²SCAN", "program": "dft", "energy_above_hull_meV_per_atom": 73, "magnetic_order": "none"}, "notes_on_the_results": {"notes": ["At Ir, a coarser mesh of k-points changes the gradient by 9%.", "By Löwdin's projections in the DFT code, Ir's d orbitals hold 8.09 electrons, and dxy + dx²−y² − (dxz + dyz)/2 − dz² is +0.04, with z along the axis of Vzz. These counts move charge from anions to cations, so they compare only between sites with like neighbours, and to about 0.03 electron. A positive imbalance makes Vzz more positive, but uneven p orbitals, which aren't counted, often outweigh it.", "The gradient at Ir is less sure than the known error says.", "At Si1 and Si2, a coarser mesh of k-points may change the gradient by up to a quarter, or by 0.04 × 10²¹ V/m² where it is small.", "The remaining notes are on the crystal's structure and ground state.", "Another structure of this formula, one from the Materials Project in space group Fm-3m, lies 16 meV per atom below the crystal."]}, "run_times": {"this_property": ["r²SCAN single point with electric field gradients (12 atoms, 1,024 k-points): 76 s on 4 vCPUs (Intel Xeon).", "r²SCAN single point with electric field gradients on a coarser k-mesh as a check (12 atoms, 560 k-points): 26 s on 4 vCPUs (Intel Xeon).", "r²SCAN single point (12 atoms, 560 k-points): 9 s on 16 vCPUs (AMD EPYC).", "Together these used 9.2 vCPU-minutes."]}}